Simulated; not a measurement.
{"formula": "TiSn3O8", "space_group": "Immm", "property": "point defect", "of": {"defect": "interstitial O"}, "method": {"name": "r²SCAN supercell at one k-point, searched from several starting structures in PBEsol, corrected for its size, and set against HSE06's band edges, with the energies of the states that are stable or nearly so from a larger supercell of 252 atoms", "program": "VASP 6.6.1, with our DFT code for the band edges and the permittivity, and pydefect 0.10.1 for the correction", "known_error": "This sort of defect wasn't checked systematically, but donors' levels deeper than 0.1 eV were 0.4 eV from measured ones on average, and anion vacancies' 0.6 eV; formation energies were 0.5 eV off for Schottky and Frenkel pairs, nearly all in halides, and a like calculation of neutral oxygen vacancies was 0.8 eV off; those tests had no larger supercell."}, "notes": ["Charges from 0 to −2 were calculated, in a supercell of 96 atoms whose images lie 11.3 Å apart. There, at one mean-value k-point, away from Γ, VASP relaxed 19 defect structures with PBEsol, and then, with r²SCAN, the best at each charge that the defect held. A relaxation stops, often at its first step in the second functional, once it is predicted to gain under 4 meV more in the first or 8 meV in the second, and that gain is counted. One that runs out of steps may have up to 50 meV left. The size correction (after Kumagai and Oba) uses a static permittivity of 19 to 23 by axis.", "O₂ is taken as no richer than at 1000 K and 1 bar, and all else is at 0 K.", "Each charge's spin was chosen in PBEsol, at a k-point that splits degenerate levels, so a higher one may be the true one. Only its likeliest places were calculated, so a lower one may have been missed. Only the nearest neighbours are listed, so longer bonds may be left out. In such a compound of Ti, HSE06's gap may be too wide as well as too narrow, and the levels' depths err with it. The edges' error also passes into the formation energies of charged states, and of those with a shallow or localised carrier.", "The remaining notes are on the crystal's structure and ground state.", "The gap in r²SCAN is typically 20 to 30% too narrow, by our tests."], "caution": "Some of these results are doubtful; see the notes after them.", "values": {"host_band_gap_eV": 3.76, "stable_charges": [0, -2], "further_charges_may_be_stable": true, "transition_levels": [{"charges": "0/-2", "above_valence_band_eV": 2.69, "below_conduction_band_eV": 1.07}], "formation_energy_with_fermi_level_at_valence_band_top_eV": {"0": 3.33, "-1": 6.42, "-2": 8.71}, "formation_energy_with_fermi_level_in_mid_gap_eV": 3.33, "growth_for_these_energies": {"favours_the_defect": "most", "chemical_potentials_from_elements_at_0_K_eV": {"O": -1.1}, "in_equilibrium_with": ["the phases into which the crystal would decompose, in its place", "O₂ gas at 1000 K and 1 bar"]}, "opposite_growth": {"chemical_potentials_from_elements_at_0_K_eV": {"O": -2.8}, "in_equilibrium_with": ["the phases into which the crystal would decompose, in its place", "elemental Sn", "solid TiO₂ from the Materials Project"], "adds_to_formation_energy_eV": 1.7}, "capture_of_a_carrier": {"charge_before": -2, "captures": "hole", "zero_phonon_line_eV": 2.29, "relaxation_energy_eV": 1.44, "mean_phonon_energy_meV": 41, "huang_rhys_factor": 35.1, "classical_barrier_to_nonradiative_capture_eV": 0.13, "emission_peak_if_radiative_eV": 0.85, "emission_width_at_300_K_eV": 0.7}}, "structure": {"cell": {"a": 6.291, "b": 6.669, "c": 6.681}, "sites": [["Ti", "2a", 0, 0, 0], ["Sn", "2b", 0, 0.5, 0.5], ["Sn", "4f", 0.2492, 0.5, 0], ["O", "4g", 0, 0.2997, 0], ["O", "4h", 0, 0.1964, 0.5], ["O", "8m", 0.2392, 0, 0.1906]], "relaxed_in": "r²SCAN", "starting_structure": "an ordered model of a disordered alloy, made by putting other elements into a structure from the Materials Project or the Crystallography Open Database and relaxing it with the learned potential PET-OMat"}, "ground_state": {"method": "r²SCAN", "program": "our DFT code", "energy_above_hull_meV_per_atom": 28, "magnetic_order": "none"}, "notes_on_the_results": {"notes": ["Aligned by the mean electrostatic potential, HSE06's valence-band top lies 0.83 eV below r²SCAN's, and its conduction-band bottom 0.48 eV above r²SCAN's, whose gap is 2.46 eV with the supercell's settings. These values leave out spin–orbit coupling, which hardly changes the ground state's gap. Unless it is said below, a deep level stays put while those edges move, so its depth changes by that edge's shift.", "With r²SCAN, VASP also relaxed the states that are stable or nearly so in a larger supercell, of 252 atoms whose images lie 14.8 Å apart, and corrected them likewise. That changed their energies by −0.03 eV at 0, −0.02 eV at −1 and −0.08 eV at −2. The results include those changes, while the structures, the relaxation that follows a capture and any other state's energy are the first cell's. Counting from the valence-band top, the first cell alone gave (0/−2) at 2.72 eV.", "The level (0/−2) takes more than one electron at once (negative U), and there the charge −1 lies 0.40 eV higher.", "At a charge of −2, it has 3 Sn at 2.03 to 2.11 Å and 3 O at 2.24 to 2.35 Å, and one O atom has moved 0.8 Å away from it. At a charge of 0, it has 1 O at 1.50 Å.", "These energies put the crystal 28 meV per atom above its competing phases of other formulas, which is within the functional's error, so it is taken as level with them, which narrows the chemical potentials' range or fixes them. From its element at 0 K, whatever else that would form, it costs 1.10 eV less.", "At a charge of −2 the defect can capture a hole from the valence-band top, which frees 2.29 eV. The atoms then move, by 3.9 amu^½ Å in mass-weighted distance, and give 1.44 eV to phonons, so the emission peaks at 0.85 eV. Of that relaxation, 0.25 eV is the correction for the cell's size, mostly for the ions' polarisation beyond it. The motion and its forces are only those within the cell. By the forces that set off that motion, the phonons' mean energy is 41 meV, and so the Huang–Rhys factor is 35. That makes the band 0.57 eV wide at half its height in the cold, and 0.70 eV at 300 K. The two states' parabolas cross 0.13 eV up, which is the classical barrier to capture without light. Any error in HSE06's gap passes into these energies. This capture is at the level (−1/−2), 2.29 eV above the valence-band top and 1.47 eV below the conduction-band bottom. That isn't among the levels above, since the state at a charge of −1 misses being stable by 0.40 eV where it comes nearest. In that state, with one unpaired electron and 84% of the atoms' spin on two O, it has 1 O at 1.97 Å, 1 Ti at 2.03 Å and 2 Sn at 2.23 to 2.28 Å, and one O atom has moved 1.0 Å away from it. Stiff modes rule the phonons' mean energy, so the Huang–Rhys factor is a lower bound. The hole is taken from its band's edge, though by this method it first traps itself in this crystal, by 0.26 eV, which would lower the zero-phonon line by as much. In our tests in GaN, this method's emission peaks were 0.15 to 0.9 eV too low.", "No run was made at a positive charge, since the search stops where PBEsol shows no level of the defect's own for more holes, so such a state isn't ruled out. Not every starting structure settled in the search for a distortion that traps a hole at a charge of −2, so a lower state at a charge of −1 may have been missed."]}, "run_times": {"this_property": ["Our DFT code, r²SCAN single point (12 atoms, 4×4×4 k-mesh): 6 s on 4 vCPUs (Intel Xeon Platinum 8375C).", "Our DFT code, HSE06 single point with band energies (12 atoms, 4×4×4 k-mesh, bands at 1 k-point): 25 s on 16 vCPUs (Intel Xeon).", "Our DFT code, r²SCAN single point with band energies (12 atoms, 5×5×5 k-mesh, bands at 4 k-points): 8 s on 4 vCPUs (Intel Xeon 6975P-C).", "Our DFT code, r²SCAN DFPT Γ-point phonons, permittivity and Born charges with their ground state (12 atoms, 108 k-points, further k-points of its own for the field's response): 29 s on 16 vCPUs (Intel Xeon).", "pydefect, finite-size charge corrections, 24 runs: 2 to 3 s each on 4 vCPUs (AMD EPYC), summing to 59 s.", "Its runs, timed or not, include those on the perfect crystal, and any on an element, but not those behind its hull of competing phases."]}}